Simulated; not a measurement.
{"material": "amorphous SiO₂/largely crystalline HfO₂ with an oxide layer of 50% Ca and 50% Sr", "family": "dipole layers between amorphous silica and largely crystalline hafnia", "design": {"dopant": "Sr", "codopant": "Ca", "share": 50}, "added_cations_1e14_per_cm2": {"Ca": 3.63, "Sr": 3.63}, "method": "Learned potentials made this structure. NEP89 quenched the two films, and PET-MAD relaxed them, and then, with every mass set to 25 u, melted the middle of the stack at 5000 K, held it at 3200 K for 4.5 ps, cooled it to 1400 K in 9 ps and then to 100 K, and relaxed it. r²SCAN at 500 eV (PAW, Γ point, dipole correction) then relaxed it for up to 12 steps, towards 0.12 eV/Å. Atoms tagged 0 stayed where the potentials put them, and those tagged 2 moved as one body. The undoped stacks' and crystalline oxides' values were calculated beforehand in the DFT code, with the same PAW files. A threshold shift is the vacuum step of a blank, which is the same stack with a layer of HfO₂, less this stack's.", "check_against_measurements": "This method missed its check: for six elements, differences between mean shifts were 0.32 V off, where 0.25 was allowed and predicting no change gives 0.44. That supports a large change's direction, and not its size. The other quantities are unchecked. No measured shift was compared for Ca. Measured with Sr alone, in other stacks: the most negative of five caps of unknown dose (Kirsch et al., Applied Physics Letters, 2008), whose shifts were 0.25 to 0.6 V in size (Sivasubramani et al., VLSI Symposium 2007).", "limits": "There is no silicon channel, gate metal or fixed charge, and the layer was put at the interface by hand. The potentials have no explicit long-range electrostatics. PET-MAD's energies favour large dipoles more than r²SCAN's do, so it probably exaggerates differences between layers. The slab's free faces can set its gap. The melt's height is fixed by an assumed volume for each oxide, which the added thickness mostly repeats.", "note": "This is one small glass. Its step scatters from glass to glass by 0.6 to 1.2 V, depending on the layer, so only the mean of many is a prediction. A state's shares are as the DFT code divides it among the atoms, and another division would give other shares.", "zero_of_the_shifts": "The blank only adds HfO₂ to HfO₂, which should shift nothing, yet its vacuum step lies 0.26 ± 0.05 V from that of the stack with no layer, for an unknown cause. So the zero of these shifts is unsure by about that much, and those from the blank were mostly more negative than the measured ones.", "threshold_shift_of_all_cells_V": {"mean": -1.178, "standard_error": 0.075, "cells": 127, "mean_from_the_stack_with_no_layer": -0.917}, "r2SCAN": {"vacuum_step_hafnia_less_silica_eV": 0.072, "slab_gap_eV": 4.107, "highest_filled_state_shares": {"O": 0.95, "Si": 0.0, "Hf": 0.05, "Ca": 0.0, "Sr": 0.0}, "lowest_empty_state_shares": {"O": 0.65, "Si": 0.17, "Hf": 0.01, "Ca": 0.1, "Sr": 0.07}, "threshold_shift_V": -1.362, "largest_force_left_eV_per_angstrom": 1.046, "dopants": {"Ca": {"effective_coordination_number": 4.09, "oxygen_bond_angstrom": 2.343, "share_of_its_oxygens_on_Si": 0.75, "share_of_its_oxygens_on_Hf": 0.31}, "Sr": {"effective_coordination_number": 5.54, "oxygen_bond_angstrom": 2.53, "share_of_its_oxygens_on_Si": 0.65, "share_of_its_oxygens_on_Hf": 0.5}}, "Si_O_Si_bridges": 41, "oxygens_on_one_Si": 14, "O_O_bonds": 0}, "structure_from_the_learned_potentials": {"cell_angstrom": [10.5, 10.5, 29.0], "elements": "O O O Si O Si Si Si Si O O O Si O O Si O O Si O Si O O Si O Si O Si O Si O O O O O Si O O Si O Si O O O O O O Si O O O O O O O Si O Si Si Si Si O Si O O O O O Si O O O O Hf O Hf Hf O O O O O O O O O Hf Hf O O O Hf O Hf O O O O Hf O Hf O O O Hf O Hf Hf O O O O Hf Hf Hf O Hf Hf O Hf O O O Hf Hf Hf O O O Hf O Hf O O O O O O O O Hf O O O O Ca O O O Ca O O Sr O Ca Sr O Sr Sr Ca", "tags": "1010011110010111110000110000100011111101010100100001000111101011010101002212212212222111212111222221221121112122122111121111221212211121211112221111111111111111", "positions_angstrom": [[3.528, 6.407, 12.911], [8.64, 5.703, 7.696], [2.307, 9.824, 9.283], [5.654, 4.928, 6.886], [6.681, 10.021, 8.995], [6.189, 1.058, 9.3], [3.668, 6.475, 11.342], [1.963, 6.446, 16.031], [1.763, 4.836, 9.455], [6.353, 4.644, 8.332], [8.553, 8.902, 7.577], [3.018, 5.425, 10.259], [1.719, 0.686, 8.677], [9.235, 9.523, 10.116], [7.411, 5.48, 15.304], [0.158, 7.395, 13.743], [5.059, 1.212, 10.476], [10.343, 6.789, 12.314], [2.967, 1.622, 6.107], [2.766, 3.223, 5.796], [8.082, 9.222, 9.075], [2.188, 3.916, 8.165], [7.369, 7.764, 9.671], [1.592, 2.564, 11.185], [8.873, 7.211, 5.548], [7.969, 4.474, 8.542], [9.904, 9.843, 5.536], [2.728, 4.519, 6.75], [0.951, 2.038, 12.534], [0.227, 0.651, 6.077], [0.451, 7.987, 6.918], [4.494, 1.259, 5.614], [8.299, 2.672, 12.279], [9.345, 7.436, 14.722], [8.253, 4.402, 10.134], [3.171, 8.485, 9.368], [1.28, 1.525, 9.964], [4.774, 8.585, 9.302], [8.563, 2.838, 6.154], [6.94, 7.458, 13.648], [8.208, 5.837, 6.125], [7.495, 1.845, 9.934], [2.876, 1.287, 7.702], [5.942, 3.52, 11.244], [8.455, 3.114, 7.768], [5.592, 3.574, 6.02], [5.241, 6.575, 10.85], [9.53, 8.482, 6.364], [0.432, 0.506, 7.693], [6.58, 5.996, 6.078], [1.726, 0.815, 5.415], [7.627, 1.256, 16.004], [4.114, 5.325, 7.011], [0.811, 6.047, 8.704], [7.326, 1.817, 5.739], [5.872, 7.982, 10.362], [7.815, 10.005, 13.301], [4.781, 2.39, 11.643], [6.524, 9.017, 13.217], [1.43, 6.865, 7.452], [7.509, 3.13, 10.985], [1.761, 5.754, 6.301], [7.816, 7.007, 14.972], [0.943, 3.965, 10.537], [8.563, 4.352, 5.469], [5.212, 9.344, 14.134], [5.712, 1.647, 7.853], [2.874, 7.877, 10.861], [5.797, 2.002, 6.282], [0.747, 8.904, 13.776], [2.737, 7.598, 8.082], [9.898, 2.016, 5.773], [8.188, 3.037, 21.771], [9.661, 10.036, 23.156], [1.102, 6.401, 14.677], [9.663, 3.036, 23.156], [1.824, 8.286, 22.053], [6.79, 8.269, 19.894], [0.457, 4.784, 23.524], [2.937, 6.536, 21.768], [9.495, 1.273, 19.517], [5.658, 6.538, 21.574], [8.516, 1.287, 23.584], [3.265, 4.786, 23.582], [8.186, 6.539, 21.772], [2.832, 5.056, 16.079], [5.395, 3.002, 19.451], [2.83, 8.367, 18.203], [0.456, 8.287, 23.527], [6.557, 6.421, 17.986], [5.657, 10.036, 21.575], [5.381, 10.048, 19.473], [4.27, 4.735, 19.768], [0.088, 6.551, 19.396], [0.411, 3.035, 21.568], [5.705, 1.286, 23.531], [2.939, 3.036, 21.768], [8.517, 8.288, 23.585], [4.411, 3.035, 23.158], [1.514, 10.034, 17.904], [7.074, 1.287, 22.06], [3.264, 1.287, 23.581], [3.858, 6.512, 18.054], [1.508, 2.995, 17.9], [7.076, 4.787, 22.058], [6.788, 1.321, 19.866], [5.308, 6.518, 19.541], [0.127, 10.073, 19.388], [0.408, 10.035, 21.569], [6.817, 4.772, 19.958], [0.409, 6.537, 21.569], [8.518, 4.789, 23.584], [7.965, 8.276, 18.202], [7.072, 8.288, 22.061], [1.826, 4.785, 22.053], [3.295, 1.273, 16.024], [2.847, 4.647, 18.244], [2.828, 1.291, 17.963], [9.52, 4.794, 19.723], [4.408, 10.036, 23.159], [1.551, 8.184, 19.815], [4.036, 3.095, 17.884], [1.537, 4.866, 19.818], [8.024, 4.791, 18.322], [1.825, 1.287, 22.052], [9.662, 6.537, 23.156], [9.104, 6.524, 17.915], [5.706, 4.786, 23.528], [1.506, 1.28, 19.883], [4.409, 6.535, 23.158], [5.66, 3.035, 21.574], [7.975, 1.372, 18.03], [9.52, 8.3, 19.643], [6.674, 10.066, 17.949], [3.264, 8.286, 23.58], [4.243, 8.324, 19.724], [0.456, 1.287, 23.524], [4.244, 1.25, 19.528], [1.309, 6.56, 17.568], [9.2, 9.966, 17.758], [0.135, 2.989, 19.397], [2.936, 10.037, 21.769], [8.185, 10.037, 21.772], [5.704, 8.286, 23.534], [7.406, 8.112, 16.126], [9.529, 6.912, 10.42], [4.081, 9.906, 17.78], [6.706, 3.132, 17.914], [3.212, 2.831, 11.377], [3.03, 8.536, 13.702], [6.033, 8.952, 11.643], [9.199, 3.127, 17.841], [7.19, 3.053, 14.454], [4.933, 2.189, 13.231], [9.35, 0.573, 11.83], [2.729, 2.837, 14.386], [2.908, 7.798, 15.977], [9.269, 9.926, 15.327], [5.124, 6.517, 15.941], [5.398, 0.148, 15.984]]}, "structure_after_r2SCAN": {"cell_angstrom": [10.5, 10.5, 29.0], "elements": "O O O Si O Si Si Si Si O O O Si O O Si O O Si O Si O O Si O Si O Si O Si O O O O O Si O O Si O Si O O O O O O Si O O O O O O O Si O Si Si Si Si O Si O O O O O Si O O O O Hf O Hf Hf O O O O O O O O O Hf Hf O O O Hf O Hf O O O O Hf O Hf O O O Hf O Hf Hf O O O O Hf Hf Hf O Hf Hf O Hf O O O Hf Hf Hf O O O Hf O Hf O O O O O O O O Hf O O O O Ca O O O Ca O O Sr O Ca Sr O Sr Sr Ca", "tags": "1010011110010111110000110000100011111101010100100001000111101011010101002212212212222111212111222221221121112122122111121111221212211121211112221111111111111111", "positions_angstrom": [[3.76, 6.441, 12.852], [8.64, 5.703, 7.696], [2.336, 9.836, 9.273], [5.654, 4.928, 6.886], [6.681, 10.021, 8.995], [6.172, 1.042, 9.281], [3.739, 6.476, 11.268], [2.126, 6.012, 15.377], [1.757, 4.858, 9.48], [6.353, 4.644, 8.332], [8.553, 8.902, 7.577], [3.058, 5.382, 10.246], [1.719, 0.686, 8.677], [9.271, 9.499, 10.07], [7.624, 5.169, 14.554], [0.567, 6.994, 13.059], [5.004, 1.176, 10.406], [11.227, 6.536, 11.56], [2.967, 1.622, 6.107], [2.766, 3.223, 5.796], [8.082, 9.222, 9.075], [2.188, 3.916, 8.165], [7.381, 7.755, 9.602], [1.553, 2.521, 11.175], [8.873, 7.211, 5.548], [7.969, 4.474, 8.542], [9.904, 9.843, 5.536], [2.728, 4.519, 6.75], [0.831, 1.943, 12.467], [0.227, 0.651, 6.077], [0.451, 7.987, 6.918], [4.494, 1.259, 5.614], [8.321, 2.684, 12.181], [9.426, 6.901, 13.273], [8.204, 4.416, 10.134], [3.215, 8.5, 9.314], [1.231, 1.484, 9.96], [4.803, 8.565, 9.059], [8.563, 2.838, 6.154], [6.99, 7.202, 13.044], [8.208, 5.837, 6.125], [7.456, 1.854, 9.917], [2.876, 1.287, 7.702], [5.879, 3.465, 11.269], [8.455, 3.114, 7.768], [5.592, 3.574, 6.02], [5.276, 6.515, 10.63], [9.53, 8.482, 6.364], [0.432, 0.506, 7.693], [6.58, 5.996, 6.078], [1.726, 0.815, 5.415], [7.969, 0.824, 15.351], [4.114, 5.325, 7.011], [0.811, 6.047, 8.704], [7.326, 1.817, 5.739], [5.839, 7.946, 10.162], [7.912, 9.768, 12.853], [4.767, 2.272, 11.633], [6.613, 8.818, 12.864], [1.43, 6.865, 7.452], [7.451, 3.15, 10.958], [1.761, 5.754, 6.301], [8.108, 6.629, 14.119], [0.957, 3.901, 10.507], [8.563, 4.352, 5.469], [5.449, 8.996, 13.983], [5.712, 1.647, 7.853], [3.052, 7.92, 10.816], [5.797, 2.002, 6.282], [0.983, 8.509, 13.432], [2.737, 7.598, 8.082], [9.898, 2.016, 5.773], [8.414, 2.562, 20.997], [9.888, 9.561, 22.382], [1.079, 5.902, 14.178], [9.889, 2.561, 22.382], [2.05, 7.811, 21.279], [7.024, 7.806, 19.13], [0.683, 4.309, 22.75], [3.163, 6.061, 20.994], [9.763, 0.84, 18.816], [5.884, 6.063, 20.8], [8.742, 0.812, 22.81], [3.491, 4.311, 22.808], [8.412, 6.064, 20.998], [3.083, 4.686, 15.344], [5.631, 2.518, 18.65], [3.069, 7.893, 17.534], [0.683, 7.812, 22.752], [6.841, 6.052, 17.182], [5.883, 9.561, 20.801], [5.629, 9.568, 18.713], [4.523, 4.233, 18.938], [0.322, 6.062, 18.674], [0.637, 2.56, 20.794], [5.931, 0.81, 22.757], [3.165, 2.561, 20.994], [8.743, 7.813, 22.811], [4.637, 2.56, 22.384], [1.72, 9.512, 17.216], [7.3, 0.812, 21.286], [3.49, 0.812, 22.807], [4.127, 6.062, 17.291], [1.73, 2.535, 17.05], [7.302, 4.312, 21.284], [7.024, 0.867, 19.088], [5.586, 6.06, 18.738], [0.333, 9.59, 18.67], [0.634, 9.56, 20.795], [7.037, 4.322, 19.162], [0.635, 6.062, 20.795], [8.744, 4.314, 22.81], [8.234, 7.799, 17.445], [7.298, 7.812, 21.287], [2.052, 4.309, 21.279], [3.177, 0.498, 15.254], [3.108, 4.189, 17.482], [2.985, 0.754, 17.295], [9.745, 4.316, 18.991], [4.634, 9.56, 22.385], [1.77, 7.694, 19.098], [4.247, 2.539, 17.005], [1.787, 4.333, 19.056], [8.274, 4.358, 17.56], [2.051, 0.811, 21.278], [9.888, 6.062, 22.382], [9.387, 6.045, 17.182], [5.932, 4.31, 22.754], [1.764, 0.832, 19.083], [4.635, 6.06, 22.384], [5.886, 2.56, 20.8], [8.267, 0.882, 17.341], [9.745, 7.822, 18.899], [6.909, 9.593, 17.174], [3.49, 7.811, 22.806], [4.497, 7.849, 19.003], [0.682, 0.812, 22.75], [4.486, 0.792, 18.781], [1.558, 5.971, 16.938], [9.444, 9.549, 17.076], [0.38, 2.557, 18.617], [3.162, 9.561, 20.995], [8.411, 9.562, 20.998], [5.93, 7.811, 22.759], [8.088, 7.708, 15.339], [9.506, 6.959, 10.458], [4.291, 9.471, 17.076], [6.917, 2.695, 17.087], [3.173, 2.704, 11.485], [3.117, 8.996, 13.748], [5.88, 8.958, 11.416], [9.434, 2.682, 17.096], [7.261, 2.842, 14.322], [5.017, 1.885, 13.165], [9.301, 0.693, 11.592], [2.609, 2.495, 14.242], [2.946, 7.425, 15.405], [9.57, 9.541, 14.661], [5.215, 6.385, 14.889], [5.592, 0.106, 15.42]]}, "run_times": ["melt and quench of 2 cells with the learned potential PET-MAD, 64 runs (160 atoms): 1,929 to 5,325 s each on 4 vCPUs (AMD EPYC, Intel Xeon).", "r²SCAN relaxation, 127 runs (160 atoms): 106 to 887 s each on 16 vCPUs (AMD EPYC, Intel Xeon).", "HSE06 single point, 4 runs (160 atoms): 398 to 723 s each on 16 vCPUs (AMD EPYC, Intel Xeon)."]}